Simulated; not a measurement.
{"formula": "RbNa2NpI6", "space_group": "R3", "property": "magnetic ground state among collinear orders", "method": {"name": "r²SCAN+rVV10", "program": "dft", "known_error": "On compounds of Ce, Yb and the actinides in our tests, it told rightly whether a magnet has a net moment or is an antiferromagnet in 29 of 41, and gave moments to 30 of 43 that have no magnetic order."}, "notes": ["The moments are spins alone, and a site's is that within a sphere whose radius is about 0.4 of its atom's shortest bond.", "The values with spin–orbit coupling rest on a further run, with no atom moved and the spins started along c. All the others leave it out. A small change in an actinide's spin doesn't show that the coupling matters little.", "A partly filled 5f shell has several states in r²SCAN, and a calculation can end in one that is up to 0.1 eV per atom above the lowest, with another gap and another ranking of the magnetic orders.", "The moments on neptunium are the spins alone, without the orbital moment, which opposes the spin and is usually as large or larger. The real moments on neptunium, and their order, may be quite different, or they may vanish.", "r²SCAN puts the filled 5f levels of neptunium too high and the empty ones too low, so the real gap may be much wider than r²SCAN's, as it was by 1.5 to 2 eV in our tests of three dioxides."], "caution": "Some of these results are doubtful; see the notes after them.", "structure": {"cell": {"a": 8.099, "c": 22.388}, "sites": [["Rb", "3a", 0, 0, 0], ["Na", "3a", 0, 0, 0.1935], ["Na", "3a", 0, 0, 0.7089], ["Np", "3a", 0, 0, 0.5214], ["I", "9b", 0.0067, 0.3362, 0.114], ["I", "9b", 0.0773, 0.7353, 0.2778]], "relaxed_in": "r²SCAN+rVV10", "starting_structure": "a calculated one from the Alexandria database"}, "values": {"magnetic_order": "ferromagnetic", "kind_of_order_is_decided_in_this_method": false, "net_moment_μB_per_formula_unit": 4.0, "magnetisation_T": 0.11, "site_moments_μB": {"Np": 3.86}, "with_spin_orbit": {"sizes_of_spin_moments_μB": {"Np": 3.73}, "net_spin_moment_μB_per_formula_unit": 3.89}, "without_it_on_the_same_k_points": {"sizes_of_spin_moments_μB": {"Np": 3.86}, "net_spin_moment_μB_per_formula_unit": 4.0}, "list_of_orders": [{"order": "parallel spins", "energy_meV_per_magnetic_atom": 0}, {"order": "spins opposed in none of the Np–Np pairs at 8.10 Å and all at 8.81 Å", "energy_meV_per_magnetic_atom": 0.1}, {"order": "spins opposed in 2/3 of the Np–Np pairs at 8.10 Å and 1/3 at 8.81 Å", "energy_meV_per_magnetic_atom": 0.1}, {"order": "spins opposed in 2/3 of the Np–Np pairs at 8.10 Å and 2/3 at 8.81 Å", "energy_meV_per_magnetic_atom": 0.1}]}, "ground_state": {"method": "r²SCAN+rVV10", "program": "dft", "energy_above_hull_meV_per_atom": 52}, "notes_on_the_results": {"notes": ["By their coarse meshes of k-points, the list's energies can be several meV off.", "The magnetic order is undecided, since the lowest states are too close to rank with confidence. One of them has opposed spins and no net moment, and the values are for another. The spins lie 8.1 Å or more apart and hardly couple, so they would be paramagnetic at all but the lowest temperatures.", "This is the lowest state found from four collinear starts. The list's distances and energies, per Np, are from rougher runs with fewer k-points, on the structure relaxed from parallel spins. With the full k-points, and relaxed only where that promised a gain, the best other state lies 0.1 meV per Np higher. The gap depends on the order: in r²SCAN+rVV10 and on the same k-points, another state, with opposed spins and no net moment, has a gap that is 0.06 eV wider."]}}